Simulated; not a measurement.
{"formula": "In2SiS3", "space_group": "P-1", "property": "dielectric response", "method": {"name": "r²SCAN perturbation theory for the field, and r²SCAN+rVV10 finite displacements for the vibrations, at 0 K", "program": "dft", "known_error": "In our tests against measurements, in r²SCAN, electronic permittivities of main-group and closed-shell compounds were typically 4% too high (65 crystals), and static ones from 20 to 40 were 16% off (20, mostly measured at room temperature)."}, "notes": ["In our tests on crystals that have gaps under 1.5 eV and no Pb or Bi, the electronic permittivity was up to 40% off.", "The indices and the reflectance, at normal incidence, hold well below the gap and above the vibrations, and the polarisability is by Clausius and Mossotti's relation. A single permittivity is a mean over directions, and the single index and the reflectance follow from the mean electronic permittivity. The principal indices are listed lowest first, and the birefringence is their spread.", "Tensors have x along a and y in the plane of a and b, and a Born tensor is that of the atom at its site's listed position, with a row for each direction of the field. An element's sites are numbered in the structure's order.", "The listed frequencies are harmonic, at Γ and transverse, with each degenerate set given once. Stability away from Γ wasn't calculated."], "caution": "Some of these results are doubtful; see the notes after them.", "values": {"static_permittivity": 26.8, "electronic_permittivity": 8.49, "ionic_permittivity": 18.3, "refractive_index": 2.91, "principal_refractive_indices": [2.694, 2.801, 3.22], "birefringence": 0.526, "reflectance_below_the_gap": 0.239, "electronic_polarisability_Å3_per_formula_unit": 25.6, "static_permittivity_tensor": [[22.1, -0.3, -1.1], [-0.3, 17.8, 0.4], [-1.1, 0.4, 40.5]], "electronic_permittivity_tensor": [[7.53, 0.4, 0.78], [0.4, 8.28, 0.89], [0.78, 0.89, 9.66]], "born_charges_e": [{"site": "In1", "mean": 2.33, "tensor": [[2.43, -0.18, 0.22], [-0.04, 2.19, 0.01], [0.05, -0.02, 2.37]]}, {"site": "In2", "mean": 2.1, "tensor": [[1.53, -0.09, -0.02], [-0.55, 2.33, 0.34], [-0.22, -0.05, 2.43]]}, {"site": "Si", "mean": 2.45, "tensor": [[2.52, 0.67, -0.15], [-0.4, 1.39, -0.68], [-0.29, 0.08, 3.44]]}, {"site": "S1", "mean": -2.66, "tensor": [[-2.43, -0.02, -0.7], [0.48, -1.89, -0.84], [0.43, -0.5, -3.65]]}, {"site": "S2", "mean": -2.37, "tensor": [[-2.34, -0.07, 0.34], [0.57, -2.48, 0.81], [-0.17, 0.53, -2.3]]}, {"site": "S3", "mean": -1.84, "tensor": [[-1.7, -0.32, 0.31], [-0.05, -1.53, 0.37], [0.21, -0.04, -2.3]]}], "infrared_active_frequencies_cm-1": [32, 54, 64, 77, 94, 103, 109, 149, 195, 210, 233, 376, 493, 524, 556], "permittivity_that_each_adds": [5.08, 1.14, 1.91, 2.87, 2.31, 1.89, 0.87, 0.27, 0.69, 0.48, 0.21, 0.03, 0.31, 0.08, 0.15], "other_optical_frequencies_cm-1": [33, 46, 47, 54, 67, 77, 94, 118, 127, 170, 179, 197, 231, 275, 395, 404, 550, 564], "highest_polar_longitudinal_frequency_cm-1": 572}, "structure": {"cell": {"a": 6.379, "b": 6.73, "c": 8.462, "alpha": 107.47, "beta": 94.14, "gamma": 116.65}, "sites": [["In", "2i", 0.0952, 0.361, 0.1767], ["In", "2i", 0.3612, 0.2504, 0.5639], ["Si", "2i", 0.4534, 0.0316, 0.1673], ["S", "2i", 0.1092, 0.9488, 0.2095], ["S", "2i", 0.279, 0.8249, 0.6094], ["S", "2i", 0.4385, 0.728, 0.9718]], "relaxed_in": "r²SCAN+rVV10", "starting_structure": "a guess, made by putting other elements into another crystal's structure, and relaxing or resizing it with learned potentials"}, "ground_state": {"method": "r²SCAN+rVV10", "program": "dft", "energy_above_hull_meV_per_atom": 83, "magnetic_order": "none"}, "notes_on_the_results": {"notes": ["The least direct gap is only 0.87 eV in r²SCAN, whose gaps are usually too narrow, so the electronic permittivity and the figures that follow from it may be too large. In our tests r²SCAN's ε∞ was 7% above measurement in GaAs, but 29% in Cu₂O, whose band edge has d states.", "Of the 18.3 that the ions add to the mean permittivity, 5.08 comes from the vibration at 32 cm⁻¹ (kinetic energy 85% In and 11% S), 2.87 from that at 77 cm⁻¹ (51% In and 40% S) and 2.31 from that at 94 cm⁻¹ (46% S, 41% In and 13% Si). The polar vibrations' mean frequency, weighted by what each adds and taken over inverse squares, is 51 cm⁻¹.", "The lowest optical vibration's kinetic energy is 85% In and 11% S, and the highest one's 67% Si and 33% S.", "The structure's symmetry forbids piezoelectricity.", "The remaining notes are on the crystal's structure and ground state.", "The crystal's strongest bonds, judged by their lengths, formed layers before its relaxation, and now form a three-dimensional network.", "At its size, the gap in r²SCAN+rVV10 is typically 20 to 40% too narrow, by our tests, and can be under half the real one."]}, "run_times": {"this_property": ["r²SCAN+rVV10 finite-difference Γ-point phonons with their ground state, 2 runs (12 atoms): 3.5 min (90 k-points) and 24 min (336 k-points) on 16 vCPUs.", "r²SCAN DFPT permittivity and Born charges with their ground state (12 atoms, 90 k-points, 245-point k-mesh for the density and further k-points of its own for the field's response): 2.7 min on 16 vCPUs (AMD EPYC).", "Together these used 7.9 vCPU-hours."]}}